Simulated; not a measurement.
{"formula": "Ti2O3", "space_group": "R-3c", "property": "sound speeds, the Debye temperature, and rough estimates of the thermal conductivity", "method": {"name": "Christoffel's equation for sound, starting from the crystal as relaxed in optB88-vdW", "program": "VASP 6.6.1", "run_in": "optB88-vdW", "by_quantity": ["Debye temperature, longitudinal speed of sound, transverse speed of sound: optB88-vdW, from the elastic constants"], "in_general": "The elastic constants, from strained cells in the ground state's own method, give the speeds and the Debye temperature. Cahill's model gives the conductivity of a glass, and Slack's formula a rough one for the crystal, with no scattering calculated and the anharmonicity guessed from Poisson's ratio. In our test on 51 measured crystals, with r²SCAN's elastic constants, Slack's was typically off by a factor of 2.6, either way. The ground state's own program gives the stresses. Our own scripts fit the elastic constants to them, and apply the published formulas."}, "structure": {"cell": {"a": 5.095, "c": 13.915}, "sites": [["Ti", "12c", 0, 0, 0.1545], ["O", "18e", 0.3131, 0, 0.25]], "relaxed_in": "optB88-vdW", "starting_structure": "a measured one from the Crystallography Open Database"}, "values": {"longitudinal_sound_speed_of_a_polycrystal_in_km/s": 8.62, "shear_sound_speed_of_a_polycrystal_in_km/s": 4.41, "Debye_mean_of_the_sound_speeds_in_km/s": 4.93, "highest_sound_speed_in_any_direction_in_km/s": 8.81, "lowest_sound_speed_in_any_direction_in_km/s": 4.14, "acoustic_impedance_of_a_polycrystal_in_MRayl": 39.5, "Debye_temperature_from_the_elastic_constants_in_K": 672, "least_lattice_thermal_conductivity_at_300_K_by_Cahill's_model_in_W/(m_K)": 1.46, "lattice_thermal_conductivity_at_300_K_by_Slack's_formula_in_W/(m_K)": null}, "notes_on_the_results": {"notes": ["Sound, from the elastic constants by VASP's optB88-vdW: in a polycrystal 8.62 km/s lengthwise and 4.41 in shear, from a bulk modulus of 222 GPa, a shear modulus of 88.8 GPa and a density of 4.58 g/cm³. Its acoustic impedance is 39.5 MRayl.", "The three waves' speeds in km/s are 8.65, 4.67 and 4.32 along a; 8.24, 4.60 and 4.60 along c. Over all directions they range from 4.14 to 8.81.", "Debye temperature: 672 K, from a mean speed of 4.93 km/s, which is over the single crystal's directions and weights the slowest waves most.", "Cahill's model gives 1.46 W/(m K) at 300 K for the conductivity that its lattice would have as a glass, which is roughly the least that it could have.", "In optB88-vdW it is a metal, whose electrons carry and scatter heat, so Slack's estimate is left out."]}, "run_times": {"this_calculation": ["The learned potential PET-OMat, finite-difference Hessian to precondition DFT's relaxation, 4 runs (10 atoms): 12 to 13 s each on 4 vCPUs (Intel Xeon), summing to 49 s.", "VASP, optB88-vdW relaxation in a fixed cell for the elastic constants, 4 runs (10 atoms, 11×11×11 k-mesh): from 17 min (4 steps) to 26 min (5 steps) on 16 vCPUs, summing to 86 min.", "Together these used 23 vCPU-hours."]}}